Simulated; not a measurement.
{"formula": "LaSeF", "space_group": "P4/nmm", "property": "spin–orbit splittings at the band edges", "method": {"name": "r²SCAN with spin–orbit coupling", "program": "dft", "known_error": "In our tests on 11 semiconductors with no atom heavier than tellurium, r²SCAN's split-off energies were typically 5% under the measured ones (in Carrier and Wei, arXiv:cond-mat/0403409), while its gaps are usually too narrow, and its spin splittings have had only one test against measurement (Sakano et al., arXiv:1205.3005)."}, "notes": ["The bands, and so the gap, were made self-consistent with spin–orbit coupling, with no atom moved.", "The crystal has an inversion, which with time reversal keeps every level twofold, so no band's spins are split.", "The remaining notes are on the crystal's structure and ground state.", "The gap in r²SCAN is typically 20 to 30% too narrow, by our tests."], "caution": "The crystal's structure or ground state is in some doubt; see the notes after the results.", "structure": {"origin_choice": 2, "cell": {"a": 4.157, "c": 7.171}, "sites": [["La", "2c", 0.25, 0.25, 0.2183], ["Se", "2c", 0.25, 0.25, 0.6515], ["F", "2a", 0.75, 0.25, 0]], "relaxed_in": "r²SCAN", "starting_structure": "a calculated one from the Alexandria database"}, "values": {"r²SCAN_gap_without_the_coupling_eV": 1.65, "r²SCAN_gap_with_the_coupling_eV": 1.51, "valence_top_at": "Γ", "conduction_bottom_at": "Γ", "valence_split_off_energy_eV": 0.44, "valence_spin_splitting_meV": 0, "valence_spin_splitting_coefficient_α_eV_Å": 0, "conduction_spin_splitting_meV": 0, "conduction_spin_splitting_coefficient_α_eV_Å": 0}, "measured": ["Measured: band gap 2.2 eV.", "Measured: band gap 2.3 eV (powder, diffuse reflectance)."], "ground_state": {"method": "r²SCAN", "program": "dft", "energy_above_hull_meV_per_atom": 8, "magnetic_order": "none"}, "notes_on_the_results": {"notes": ["Without the coupling, the valence edge at Γ has three levels within 60 meV. With it, the second pair of levels there lies 46 meV lower than the first, and the third 463 meV lower. That fits one threefold level which the crystal field has split, with a split-off energy of 437 meV, though the levels' orbitals weren't examined.", "Without the coupling, the conduction edge isn't a threefold level that lies clear of the other bands, so it gets no split-off energy.", "The remaining notes are on the crystal's structure and ground state.", "The crystal lies 8 meV per atom above another structure of this formula, one from the Materials Project in space group P6_3/mmc."]}, "run_times": {"this_property": ["r²SCAN+SOC single point with band energies (6 atoms, 72 k-points, with a search for the band edges over many further k-points): 9 s on 16 vCPUs (AMD EPYC)."]}}